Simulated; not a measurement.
{"formula": "KCaF3", "space_group": "Pnma", "property": "point defect", "of": {"defect": "La on Ca's site"}, "method": {"name": "r²SCAN supercell at one k-point, searched from several starting structures in PBEsol, corrected for its size, and set against HSE06's band edges", "program": "VASP 6.6.1, with our DFT code for the band edges and the permittivity, our DFT code for the search for higher spins, and pydefect 0.10.1 for the correction"}, "notes": ["Charges from +1 to −1 were calculated, in a supercell of 80 atoms whose images lie 12.2 Å apart. There, at one mean-value k-point, away from Γ, VASP relaxed eleven defect structures with PBEsol, and then, with r²SCAN, the best at each charge that the defect held. A relaxation stops, often at its first step in the second functional, once it is predicted to gain under 4 meV more in the first or 8 meV in the second, and that gain is counted. One that runs out of steps may have up to 50 meV left. The size correction (after Kumagai and Oba) uses a static permittivity of 7.2 to 10.0 by axis.", "Where La has a partly filled d or f shell, its levels are less sure, since r²SCAN misplaces such a shell.", "The remaining notes are on the crystal's structure and ground state.", "The gap of a halide in r²SCAN is typically 25 to 35% too narrow, by our tests."], "caution": "The crystal's structure or ground state is in some doubt; see the notes after the results.", "values": {"host_band_gap_eV": 8.96, "stable_charges": [1, 0, -1], "transition_levels": [{"charges": "+1/0", "above_valence_band_eV": 8.1, "below_conduction_band_eV": 0.86}, {"charges": "0/-1", "above_valence_band_eV": 8.73, "below_conduction_band_eV": 0.23}], "formation_energy_with_fermi_level_at_valence_band_top_eV": {"+1": -6.42, "0": 1.68, "-1": 10.42}, "formation_energy_with_fermi_level_in_mid_gap_eV": -1.94, "growth_for_these_energies": {"favours_the_defect": "most", "chemical_potentials_from_elements_at_0_K_eV": {"La": -0.72, "Ca": -1.02}, "in_equilibrium_with": ["elemental K", "solid CaF₂ from the Materials Project", "solid KF from the Materials Project", "solid KLaF₄ from the Materials Project"]}, "unpaired_electrons": {"+1": 0, "0": 1, "-1": null}, "capture_of_a_carrier": {"charge_before": 0, "captures": "hole", "zero_phonon_line_eV": 8.1, "relaxation_energy_eV": 1.86, "mean_phonon_energy_meV": 32, "huang_rhys_factor": 57.3, "classical_barrier_to_nonradiative_capture_eV": 5.23, "emission_peak_if_radiative_eV": 6.24, "emission_width_at_300_K_eV": 0.78}}, "structure": {"cell": {"a": 6.227, "b": 8.697, "c": 6.113}, "sites": [["K", "4c", 0.0422, 0.25, 0.4891], ["Ca", "4a", 0, 0, 0], ["F", "4c", 0.4719, 0.25, 0.5831], ["F", "8d", 0.2096, 0.5443, 0.708]], "relaxed_in": "r²SCAN", "starting_structure": "a calculated one from the Materials Project"}, "ground_state": {"method": "r²SCAN", "program": "our DFT code", "energy_above_hull_meV_per_atom": 1, "magnetic_order": "none"}, "notes_on_the_results": {"notes": ["Aligned by the mean electrostatic potential, HSE06's valence-band top lies 1.04 eV below r²SCAN's, and its conduction-band bottom 0.26 eV above r²SCAN's, whose gap is 7.66 eV with the supercell's settings. Unless it is said below, a deep level stays put while those edges move, so its depth changes by that edge's shift.", "At a charge of +1, it has 6 F at 2.31 Å, where Ca had 6 F at 2.24 Å. At a charge of 0, with one unpaired electron and 59% of the atoms' spin on one La and one K, it has 6 F at 2.34 to 2.41 Å, where Ca had 6 F at 2.24 Å, and 2 F atoms have moved 0.6 to 0.8 Å off their sites. At a charge of −1, with two unpaired electrons and 56% of the atoms' spin on one La and one K, it has 6 F at 2.37 to 2.49 Å, where Ca had 6 F at 2.24 Å, and lies 0.3 Å off the site, and one F atom has moved 1.1 Å off its site.", "These energies put the crystal 1 meV per atom above its competing phases of other formulas, which is within the functional's error, so it is taken as level with them, which narrows the chemical potentials' range or fixes them.", "Where a closed shell's last filled and first empty orbitals lay close in energy and were at least partly localised, our DFT code relaxed it in r²SCAN both without spin and as a triplet. For the charge of −1, where they lay 1.00 eV apart, the triplet was then relaxed in VASP too, and there it lies 0.07 eV lower than the closed shell, and so takes its place. So the spin at −1 is unsure in r²SCAN. No state with opposed spins and no net moment was sought.", "At a charge of 0 the defect can capture a hole from the valence-band top, which frees 8.10 eV. The atoms then move, by 7.1 amu^½ Å in mass-weighted distance, and give 1.86 eV to phonons, so the emission peaks at 6.24 eV. Of that relaxation, 0.61 eV is the correction for the cell's size, mostly for the ions' polarisation beyond it. The motion and its forces are only those within the cell. By the forces that set off that motion, the phonons' mean energy is 32 meV, and so the Huang–Rhys factor is 57. That makes the band 0.58 eV wide at half its height in the cold, and 0.78 eV at 300 K. The two states' parabolas cross 5.2 eV up, which is the classical barrier to capture without light. Any error in HSE06's gap passes into these energies. Stiff modes rule the phonons' mean energy, so the Huang–Rhys factor is a lower bound. The hole is taken from its band's edge, though by this method it first traps itself in this crystal, by 1.85 eV, which would lower the zero-phonon line by as much. In our tests in GaN, this method's emission peaks were 0.15 to 0.9 eV too low.", "F₂ is taken as no richer than at 1000 K and 1 bar, and all else is at 0 K. With the Fermi level less than 6.42 eV above the valence-band top its energy is below zero, so it would form until it had pushed the Fermi level back.", "The level (0/−1) lies inside r²SCAN's own conduction band, and would leave the gap if it moved with that edge to HSE06's. By this method, the last electron at a charge of −1 is bound hardly more deeply, if at all, than one that traps itself in the perfect crystal, which gains 0.39 eV with its self-interaction avoided. So it may belong or pass to the host, and that charge may not be stable. Each charge's spin was chosen at a k-point that splits degenerate levels, and in PBEsol unless another came close there or a triplet was run as above, so a higher one may be the true one. Only the nearest neighbours are listed, so longer bonds may be left out. HSE06 often makes so wide a gap too narrow, by a few tenths of an eV or, in the widest, by over 2 eV, so levels may lie further from one edge or both than is given, and one just inside the true gap may be missed. The edges' error also passes into the formation energies of charged states, and of those with a shallow or localised carrier.", "The remaining notes are on the crystal's structure and ground state.", "Learned potentials relaxed some other structures of this formula and put them higher, and DFT didn't calculate them, so one may still be lower."], "on_the_method": {"known_error": "Twenty donors' levels were 0.15 eV from measured ones on average, but the seven deeper than 0.1 eV were 0.4 off and the worst 1.4; formation energies were 0.5 eV off for Schottky and Frenkel pairs, nearly all in halides, and a like calculation of neutral oxygen vacancies was 0.8 eV off."}}, "run_times": {"this_property": ["Our DFT code, r²SCAN single point (20 atoms, 36 k-points): 8 s on 4 vCPUs (AMD EPYC).", "Our DFT code, HSE06 single point with band energies (20 atoms, 3×3×3 k-mesh, bands at 2 k-points): 80 s on 16 vCPUs (AMD EPYC).", "Our DFT code, r²SCAN single point with band energies (20 atoms, 64 k-points, bands at 4 k-points): 18 s on 4 vCPUs (AMD EPYC).", "Our DFT code, r²SCAN DFPT Γ-point phonons, permittivity and Born charges with their ground state (20 atoms, 36 k-points, further k-points of its own for the field's response): 34 s on 16 vCPUs (AMD EPYC).", "pydefect, finite-size charge corrections, 14 runs: 2 to 3 s each on 4 vCPUs, summing to 33 s.", "Our DFT code, r²SCAN relaxation of a supercell's atoms, to compare its spins, 2 runs (80 atoms, 1 k-point): 1.9 min (3 steps) and 15 min (spin-polarised, 15 steps) on 4 vCPUs (Intel Xeon).", "Its runs, timed or not, include those on the perfect crystal, and any on an element, but not those behind its hull of competing phases."]}}